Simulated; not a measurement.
{"material": "amorphous Si₂Ta₂O₉ on InGaP₂", "family": "amorphous insulators on silicon, germanium and other cubic channels", "design": {"channel": "InGaP2", "host": "Ta", "guest": "Si", "share": 0.5, "nitrogen": 0}, "what": "one periodic stack of amorphous Si₂Ta₂O₉ and InGaP₂(001), with two interfaces", "formula": "Ga24In24Ta20O102P40Si20", "method": "A stack is periodic, with two abrupt interfaces on InGaP₂(001), and has no native oxide, interlayer, hydrogen or fixed charge. Both of the channel's faces end in Ga and In. The insulator has just enough extra anions to take the electrons of the faces' cut bonds. The channel is an unstrained, ordered cell of eight atoms, and not a random alloy. The insulator was melted and quenched between the faces by the learned potential PET-MAD, with every mass set to 25 u, under restraints that keep the channel whole, its back bonds free of anions, the anions apart and the film unpolarised. Then r²SCAN relaxed it for up to about eight steps at one k-point, with the channel's inner planes held, and lined up the two sides by the potentials at their atoms. The insulator's edges are medians over 6 cells of the glass alone, which PET-MAD quenched and r²SCAN relaxed. They are from PBE0 with 1/ε∞ of exact exchange, in one snapshot of PET-MAD's zero-point and 300 K vibrations. The channel's edges are HSE06's at r²SCAN's lattice, with the valence edge raised as spin–orbit coupling raises r²SCAN's. The code is our DFT code, but for the channel's lattice and spin–orbit shift and the glass's ε∞, which are VASP's.", "check_against_measurements": {"summary": "This method failed its check, against internal photoemission from one group on 12 channels and photoemission from seven groups on silicon. Between channels, a change in the insulator's conduction edge over the channel's valence edge was 0.68 eV off (root mean square), where 0.5 was allowed and predicting no change gives 0.70. A change of insulator was 0.69 eV off for electrons, against 0.64, and 0.87 for holes, against 0.92. Without silica, both were about twice as far off as predicting no change. Against internal photoemission, the conduction edges of insulators other than silica lay 0.5 eV too low on silicon, on average, and 0.5 eV too high on germanium. Barriers for holes were 0.7 eV too high on average, and Al₂O₃'s and HfO₂'s on silicon 0.9 to 2.3 eV too high. Nine of the alloy channels weren't compared, SiGe among them. The channel's gap, which the barrier for electrons subtracts, is unchecked, as are the density, the permittivity and the bonds.", "properties": {}}, "caveats": ["The potential feels no long-range field, and it sets where the ions near the interface end up, and so the interface's dipole. Melting eight pairs again in r²SCAN moved their mean barriers by up to 0.7 eV, and the standard errors leave that out.", "A stack has a gap if r²SCAN gives it over 0.3 eV at its one k-point. The others are averaged in, and the mean is unsound if they are the majority.", "By our own rule, a cell is partly crystallised if its cations' strongest Bragg peak is over half a perfect crystal's. Glassy ones have 0.15 to 0.4 of it, and some lie between.", "The hybrid's gaps of these glasses can miss those of real films by about 2 eV either way. Silica's is 9.9 eV against a measured 8.9 (Afanas'ev and Stesmans, 2000)."], "this_stack": {"electron_barrier_ev": 1.28, "hole_barrier_ev": 3.736, "r2scan_gap_at_one_k_point_ev": 1.849}, "mean_of_all_stacks": {"electron_barrier_ev": 1.655, "hole_barrier_ev": 3.36, "percent_with_a_gap": 100.0}, "partly_crystallised": false, "strongest_bragg_peak_of_the_cations": 0.182, "mean_atom_of_the_channel_faces": {"bonds_to_insulator_anions": 2.312, "bonds_to_insulator_cations": 0.062, "bonds_along_the_face": 0.0, "share_with_under_four_bonds": 0.0}, "largest_force_left_ev_angstrom": 0.075, "quench_ps": 13.8, "structure_from_learned_potential": {"lattice_angstrom": [[11.355, 0.0, 0.0], [0.0, 11.355, 0.0], [0.0, 0.0, 32.954]], "sites_fractional": [["Ga", 0.9929, 0.0345, 0.4244], ["In", 0.2556, 0.2483, 0.4418], ["Ga", 0.9976, 0.4804, 0.4244], ["In", 0.2885, 0.8022, 0.4323], ["Ga", 0.5215, 0.0068, 0.4268], ["In", 0.7492, 0.2733, 0.4382], ["Ga", 0.4711, 0.5107, 0.4248], ["In", 0.7649, 0.7691, 0.4364], ["P", 0.1265, 0.3629, 0.3862], ["P", 0.3928, 0.135, 0.3896], ["P", 0.1148, 0.8885, 0.3926], ["P", 0.3755, 0.6475, 0.383], ["P", 0.6053, 0.379, 0.3905], ["P", 0.8705, 0.1479, 0.3834], ["P", 0.6207, 0.8664, 0.387], ["P", 0.8858, 0.6289, 0.3913], ["Ga", 0.0026, 0.2532, 0.3431], ["In", 0.2557, 0.0078, 0.346], ["Ga", 0.0034, 0.752, 0.3466], ["In", 0.2487, 0.5019, 0.3445], ["Ga", 0.5022, 0.2518, 0.3446], ["In", 0.7499, 0.0016, 0.3445], ["Ga", 0.5038, 0.7519, 0.3423], ["In", 0.7477, 0.502, 0.3467], ["P", 0.1144, 0.125, 0.3015], ["P", 0.3856, 0.375, 0.3015], ["P", 0.1144, 0.625, 0.3015], ["P", 0.3856, 0.875, 0.3015], ["P", 0.6144, 0.125, 0.3015], ["P", 0.8856, 0.375, 0.3015], ["P", 0.6144, 0.625, 0.3015], ["P", 0.8856, 0.875, 0.3015], ["Ga", 0.0, 0.0, 0.2584], ["In", 0.25, 0.25, 0.2584], ["Ga", 0.0, 0.5, 0.2584], ["In", 0.25, 0.75, 0.2584], ["Ga", 0.5, 0.0, 0.2584], ["In", 0.75, 0.25, 0.2584], ["Ga", 0.5, 0.5, 0.2584], ["In", 0.75, 0.75, 0.2584], ["P", 0.1144, 0.375, 0.2154], ["P", 0.3856, 0.125, 0.2154], ["P", 0.1144, 0.875, 0.2154], ["P", 0.3856, 0.625, 0.2154], ["P", 0.6144, 0.375, 0.2154], ["P", 0.8856, 0.125, 0.2154], ["P", 0.6144, 0.875, 0.2154], ["P", 0.8856, 0.625, 0.2154], ["Ga", 0.0, 0.25, 0.1723], ["In", 0.25, 0.0, 0.1723], ["Ga", 0.0, 0.75, 0.1723], ["In", 0.25, 0.5, 0.1723], ["Ga", 0.5, 0.25, 0.1723], ["In", 0.75, 0.0, 0.1723], ["Ga", 0.5, 0.75, 0.1723], ["In", 0.75, 0.5, 0.1723], ["P", 0.1144, 0.125, 0.1292], ["P", 0.3856, 0.375, 0.1292], ["P", 0.1144, 0.625, 0.1292], ["P", 0.3856, 0.875, 0.1292], ["P", 0.6144, 0.125, 0.1292], ["P", 0.8856, 0.375, 0.1292], ["P", 0.6144, 0.625, 0.1292], ["P", 0.8856, 0.875, 0.1292], ["Ga", 0.0042, 0.0041, 0.0866], ["In", 0.2592, 0.241, 0.0816], ["Ga", 0.0024, 0.4974, 0.086], ["In", 0.2513, 0.7481, 0.0873], ["Ga", 0.5003, 0.9999, 0.0859], ["In", 0.7498, 0.2488, 0.0877], ["Ga", 0.5017, 0.4913, 0.0869], ["In", 0.7536, 0.7482, 0.0861], ["P", 0.1212, 0.3841, 0.0397], ["P", 0.3733, 0.0887, 0.0391], ["P", 0.1255, 0.8816, 0.0458], ["P", 0.3797, 0.6098, 0.0449], ["P", 0.611, 0.3614, 0.0432], ["P", 0.8807, 0.1222, 0.0453], ["P", 0.6261, 0.8815, 0.0434], ["P", 0.8869, 0.6182, 0.0433], ["Ga", 0.9791, 0.2691, 0.0066], ["In", 0.258, 0.8558, 0.9807], ["Ga", 0.0038, 0.7587, 0.0071], ["In", 0.2224, 0.537, 0.9921], ["Ga", 0.5155, 0.1919, 0.0054], ["In", 0.7924, 0.9711, 0.996], ["Ga", 0.5119, 0.7347, 0.0139], ["In", 0.7334, 0.5046, 0.0033], ["Ta", 0.4466, 0.6819, 0.8231], ["O", 0.5677, 0.6025, 0.4545], ["O", 0.1028, 0.6322, 0.8609], ["O", 0.8659, 0.975, 0.6143], ["O", 0.8329, 0.2141, 0.5823], ["Ta", 0.8771, 0.3919, 0.5905], ["O", 0.6361, 0.8695, 0.9284], ["O", 0.7299, 0.9219, 0.7753], ["Si", 0.0907, 0.0625, 0.7095], ["O", 0.7551, 0.706, 0.7926], ["Si", 0.7126, 0.5702, 0.8003], ["O", 0.5346, 0.0082, 0.8131], ["Ta", 0.5697, 0.7158, 0.9277], ["O", 0.1353, 0.5177, 0.7928], ["O", 0.0722, 0.0816, 0.6175], ["O", 0.7908, 0.5243, 0.8383], ["O", 0.1872, 0.6351, 0.7273], ["O", 0.1114, 0.8552, 0.8867], ["O", 0.0896, 0.9439, 0.6808], ["O", 0.1486, 0.3444, 0.4899], ["Si", 0.7823, 0.0344, 0.4778], ["O", 0.5021, 0.6586, 0.5307], ["Si", 0.0849, 0.6218, 0.7611], ["Ta", 0.5424, 0.3478, 0.9199], ["O", 0.526, 0.8233, 0.6589], ["O", 0.9335, 0.7674, 0.6367], ["O", 0.0091, 0.1714, 0.9649], ["O", 0.4825, 0.0171, 0.531], ["O", 0.6252, 0.1553, 0.7697], ["O", 0.206, 0.145, 0.7095], ["O", 0.4839, 0.7207, 0.8786], ["O", 0.5424, 0.7883, 0.7953], ["O", 0.4715, 0.3028, 0.9663], ["O", 0.1113, 0.8942, 0.5834], ["O", 0.465, 0.4394, 0.5271], ["Ta", 0.7845, 0.0645, 0.5768], ["O", 0.2028, 0.9858, 0.9445], ["O", 0.4761, 0.6431, 0.6097], ["Ta", 0.1162, 0.3118, 0.7973], ["O", 0.3977, 0.939, 0.4616], ["O", 0.0816, 0.5591, 0.464], ["O", 0.3493, 0.4659, 0.7166], ["O", 0.9799, 0.1489, 0.6951], ["O", 0.1465, 0.3672, 0.6905], ["O", 0.0088, 0.3264, 0.7556], ["O", 0.9166, 0.3643, 0.4554], ["Si", 0.8197, 0.5979, 0.8799], ["O", 0.62, 0.646, 0.9807], ["O", 0.0293, 0.1315, 0.5349], ["O", 0.3641, 0.2659, 0.6577], ["O", 0.2518, 0.5553, 0.5435], ["Ta", 0.4069, 0.554, 0.565], ["O", 0.5752, 0.569, 0.8147], ["O", 0.6297, 0.7683, 0.7252], ["O", 0.7753, 0.9943, 0.5252], ["O", 0.867, 0.1098, 0.7956], ["O", 0.4297, 0.7763, 0.965], ["Ta", 0.7113, 0.0587, 0.8061], ["O", 0.601, 0.2101, 0.8988], ["O", 0.2853, 0.6748, 0.4756], ["O", 0.4093, 0.0698, 0.605], ["O", 0.4713, 0.9372, 0.7267], ["Si", 0.3573, 0.4908, 0.901], ["O", 0.6813, 0.5203, 0.5186], ["O", 0.9643, 0.3332, 0.6351], ["O", 0.4856, 0.532, 0.9202], ["O", 0.663, 0.2833, 0.4949], ["O", 0.8917, 0.5046, 0.9081], ["Ta", 0.4725, 0.0753, 0.7596], ["Si", 0.613, 0.6349, 0.4998], ["Si", 0.1742, 0.5264, 0.842], ["O", 0.5301, 0.8571, 0.5844], ["O", 0.9875, 0.933, 0.824], ["Si", 0.3268, 0.6003, 0.7322], ["O", 0.1431, 0.7009, 0.9807], ["O", 0.7025, 0.7183, 0.6193], ["O", 0.2434, 0.2066, 0.5734], ["Si", 0.8395, 0.5366, 0.7208], ["O", 0.2531, 0.3062, 0.7698], ["O", 0.7154, 0.0399, 0.8624], ["Ta", 0.3796, 0.9841, 0.8433], ["O", 0.142, 0.3896, 0.8503], ["O", 0.337, 0.4418, 0.4518], ["O", 0.8815, 0.2651, 0.9067], ["O", 0.3574, 0.1621, 0.4844], ["O", 0.0533, 0.0155, 0.754], ["O", 0.4306, 0.2079, 0.7307], ["O", 0.3153, 0.5533, 0.8564], ["O", 0.9001, 0.8405, 0.9774], ["O", 0.3385, 0.07, 0.7934], ["Ta", 0.2278, 0.5282, 0.486], ["Si", 0.93, 0.1386, 0.9263], ["O", 0.8759, 0.5535, 0.6099], ["O", 0.0789, 0.1493, 0.4542], ["Ta", 0.2985, 0.2997, 0.7093], ["Si", 0.1416, 0.9908, 0.9012], ["Ta", 0.6154, 0.3719, 0.5373], ["O", 0.9541, 0.3688, 0.5408], ["O", 0.7412, 0.5124, 0.7564], ["Si", 0.5026, 0.8073, 0.7059], ["O", 0.8054, 0.6249, 0.684], ["O", 0.8084, 0.0633, 0.9369], ["Si", 0.5053, 0.9966, 0.579], ["Si", 0.8442, 0.3846, 0.9301], ["O", 0.2522, 0.9922, 0.5268], ["O", 0.7029, 0.6429, 0.9029], ["O", 0.8551, 0.159, 0.4795], ["Ta", 0.0188, 0.9164, 0.6289], ["O", 0.5252, 0.2582, 0.5718], ["O", 0.6314, 0.0557, 0.5938], ["O", 0.7006, 0.4077, 0.9351], ["O", 0.0655, 0.7348, 0.79], ["Ta", 0.6296, 0.0403, 0.9152], ["O", 0.4047, 0.7049, 0.7116], ["O", 0.0203, 0.0672, 0.8969], ["O", 0.3449, 0.8296, 0.8308], ["O", 0.8885, 0.7192, 0.8677], ["O", 0.3552, 0.6158, 0.7807], ["O", 0.7023, 0.7449, 0.4933], ["Ta", 0.1479, 0.0689, 0.5665], ["Si", 0.9989, 0.0519, 0.7974], ["O", 0.0816, 0.1585, 0.8149], ["Ta", 0.3846, 0.2472, 0.6012], ["O", 0.24, 0.0367, 0.8683], ["Si", 0.3686, 0.031, 0.5012], ["Ta", 0.9928, 0.3133, 0.6924], ["O", 0.9621, 0.5819, 0.7413], ["Si", 0.6665, 0.7963, 0.7712], ["O", 0.7132, 0.398, 0.5849], ["O", 0.2523, 0.4987, 0.9323], ["Ta", 0.027, 0.7799, 0.8453], ["O", 0.4795, 0.0052, 0.8899], ["Si", 0.5625, 0.7558, 0.6173], ["O", 0.5985, 0.0892, 0.9699], ["O", 0.8662, 0.9408, 0.4525], ["O", 0.3765, 0.4191, 0.5981], ["O", 0.858, 0.4084, 0.7009], ["O", 0.8818, 0.3829, 0.978], ["O", 0.4032, 0.3598, 0.8868], ["Si", 0.8287, 0.6668, 0.6367], ["O", 0.6569, 0.0588, 0.4554], ["Ta", 0.0043, 0.2628, 0.4942]]}, "structure_after_r2scan": {"lattice_angstrom": [[11.355, 0.0, 0.0], [0.0, 11.355, 0.0], [0.0, 0.0, 32.954]], "sites_fractional": [["Ga", 0.9904, 0.0323, 0.4237], ["In", 0.2553, 0.2481, 0.4409], ["Ga", 0.9935, 0.479, 0.4238], ["In", 0.2878, 0.802, 0.4312], ["Ga", 0.519, 0.0065, 0.4262], ["In", 0.7463, 0.2707, 0.4367], ["Ga", 0.4682, 0.5094, 0.4244], ["In", 0.7615, 0.7667, 0.4372], ["P", 0.1237, 0.3617, 0.386], ["P", 0.392, 0.1353, 0.3892], ["P", 0.1124, 0.8863, 0.3924], ["P", 0.375, 0.6476, 0.3826], ["P", 0.6023, 0.3781, 0.39], ["P", 0.8688, 0.147, 0.3829], ["P", 0.6183, 0.8644, 0.3873], ["P", 0.883, 0.6293, 0.3913], ["Ga", 0.0014, 0.2521, 0.3426], ["In", 0.2541, 0.0062, 0.3461], ["Ga", 0.002, 0.7509, 0.3462], ["In", 0.2472, 0.5004, 0.3445], ["Ga", 0.5015, 0.2513, 0.3439], ["In", 0.7481, 0.9994, 0.3445], ["Ga", 0.5034, 0.7512, 0.3419], ["In", 0.7463, 0.5008, 0.3467], ["P", 0.1144, 0.125, 0.3015], ["P", 0.3856, 0.375, 0.3015], ["P", 0.1144, 0.625, 0.3015], ["P", 0.3856, 0.875, 0.3015], ["P", 0.6144, 0.125, 0.3015], ["P", 0.8856, 0.375, 0.3015], ["P", 0.6144, 0.625, 0.3015], ["P", 0.8856, 0.875, 0.3015], ["Ga", 0.0, 0.0, 0.2584], ["In", 0.25, 0.25, 0.2584], ["Ga", 0.0, 0.5, 0.2584], ["In", 0.25, 0.75, 0.2584], ["Ga", 0.5, 0.0, 0.2584], ["In", 0.75, 0.25, 0.2584], ["Ga", 0.5, 0.5, 0.2584], ["In", 0.75, 0.75, 0.2584], ["P", 0.1144, 0.375, 0.2154], ["P", 0.3856, 0.125, 0.2154], ["P", 0.1144, 0.875, 0.2154], ["P", 0.3856, 0.625, 0.2154], ["P", 0.6144, 0.375, 0.2154], ["P", 0.8856, 0.125, 0.2154], ["P", 0.6144, 0.875, 0.2154], ["P", 0.8856, 0.625, 0.2154], ["Ga", 0.0, 0.25, 0.1723], ["In", 0.25, 0.0, 0.1723], ["Ga", 0.0, 0.75, 0.1723], ["In", 0.25, 0.5, 0.1723], ["Ga", 0.5, 0.25, 0.1723], ["In", 0.75, 0.0, 0.1723], ["Ga", 0.5, 0.75, 0.1723], ["In", 0.75, 0.5, 0.1723], ["P", 0.1144, 0.125, 0.1292], ["P", 0.3856, 0.375, 0.1292], ["P", 0.1144, 0.625, 0.1292], ["P", 0.3856, 0.875, 0.1292], ["P", 0.6144, 0.125, 0.1292], ["P", 0.8856, 0.375, 0.1292], ["P", 0.6144, 0.625, 0.1292], ["P", 0.8856, 0.875, 0.1292], ["Ga", 0.0027, 0.0041, 0.0868], ["In", 0.2581, 0.2409, 0.0819], ["Ga", 0.0023, 0.4965, 0.0859], ["In", 0.2505, 0.7484, 0.0874], ["Ga", 0.4988, 0.0002, 0.0858], ["In", 0.749, 0.2495, 0.0878], ["Ga", 0.5008, 0.4912, 0.0868], ["In", 0.753, 0.7483, 0.0861], ["P", 0.118, 0.3803, 0.0391], ["P", 0.3683, 0.0861, 0.0393], ["P", 0.1224, 0.8801, 0.0454], ["P", 0.3755, 0.607, 0.0443], ["P", 0.6079, 0.359, 0.0426], ["P", 0.8772, 0.1193, 0.0451], ["P", 0.6234, 0.8801, 0.0428], ["P", 0.8851, 0.6167, 0.0429], ["Ga", 0.9747, 0.2647, 0.0062], ["In", 0.2515, 0.8507, 0.9806], ["Ga", 0.0005, 0.7563, 0.0065], ["In", 0.2174, 0.5334, 0.9917], ["Ga", 0.5108, 0.1892, 0.0057], ["In", 0.7891, 0.9668, 0.9958], ["Ga", 0.5083, 0.7327, 0.014], ["In", 0.7315, 0.5022, 0.0033], ["Ta", 0.4361, 0.6763, 0.8238], ["O", 0.5686, 0.5949, 0.455], ["O", 0.0958, 0.6274, 0.86], ["O", 0.8576, 0.9564, 0.6116], ["O", 0.8342, 0.2017, 0.5833], ["Ta", 0.8721, 0.3806, 0.5899], ["O", 0.6292, 0.864, 0.9275], ["O", 0.7207, 0.9149, 0.7757], ["Si", 0.0807, 0.0563, 0.7081], ["O", 0.7455, 0.6977, 0.7923], ["Si", 0.7014, 0.5625, 0.7996], ["O", 0.5239, 0.0074, 0.8125], ["Ta", 0.5608, 0.7107, 0.928], ["O", 0.1256, 0.511, 0.7924], ["O", 0.0574, 0.0712, 0.6154], ["O", 0.7792, 0.5149, 0.8375], ["O", 0.1762, 0.6283, 0.7268], ["O", 0.101, 0.8498, 0.8855], ["O", 0.0802, 0.9377, 0.6797], ["O", 0.1446, 0.3433, 0.4892], ["Si", 0.7787, 0.0339, 0.4771], ["O", 0.4911, 0.6597, 0.5292], ["Si", 0.0741, 0.6143, 0.7606], ["Ta", 0.5345, 0.3423, 0.9198], ["O", 0.522, 0.8156, 0.659], ["O", 0.9289, 0.7537, 0.6361], ["O", 0.0015, 0.1671, 0.964], ["O", 0.4782, 0.0135, 0.5307], ["O", 0.6159, 0.1468, 0.7676], ["O", 0.1955, 0.14, 0.7068], ["O", 0.4731, 0.7146, 0.8788], ["O", 0.5345, 0.785, 0.7977], ["O", 0.465, 0.2991, 0.9664], ["O", 0.1096, 0.8846, 0.5833], ["O", 0.458, 0.4398, 0.5268], ["Ta", 0.7778, 0.0554, 0.5768], ["O", 0.1927, 0.9787, 0.9438], ["O", 0.4698, 0.6397, 0.6087], ["Ta", 0.1065, 0.3043, 0.7976], ["O", 0.3944, 0.9396, 0.4608], ["O", 0.076, 0.5585, 0.4636], ["O", 0.34, 0.4608, 0.7169], ["O", 0.968, 0.1411, 0.6945], ["O", 0.1362, 0.3635, 0.6913], ["O", 0.9996, 0.3189, 0.756], ["O", 0.9137, 0.3619, 0.4548], ["Si", 0.8084, 0.5902, 0.879], ["O", 0.6151, 0.6426, 0.9803], ["O", 0.0282, 0.1248, 0.533], ["O", 0.3566, 0.2658, 0.6571], ["O", 0.2439, 0.5582, 0.5422], ["Ta", 0.3978, 0.5539, 0.5637], ["O", 0.5638, 0.5629, 0.8138], ["O", 0.6172, 0.7591, 0.7267], ["O", 0.7677, 0.9928, 0.5243], ["O", 0.8581, 0.1031, 0.7934], ["O", 0.4245, 0.7723, 0.9645], ["Ta", 0.7023, 0.0543, 0.8052], ["O", 0.5915, 0.2044, 0.8986], ["O", 0.2823, 0.6711, 0.4732], ["O", 0.4004, 0.0665, 0.6041], ["O", 0.4604, 0.9294, 0.7259], ["Si", 0.3497, 0.4857, 0.9007], ["O", 0.6729, 0.5227, 0.5226], ["O", 0.9595, 0.3274, 0.6355], ["O", 0.4767, 0.5279, 0.9203], ["O", 0.6578, 0.2878, 0.4932], ["O", 0.8825, 0.4984, 0.9069], ["Ta", 0.4619, 0.0687, 0.7586], ["Si", 0.6067, 0.6342, 0.5005], ["Si", 0.1662, 0.5201, 0.8414], ["O", 0.5251, 0.8554, 0.5849], ["O", 0.9774, 0.9264, 0.8226], ["Si", 0.3161, 0.5954, 0.732], ["O", 0.1387, 0.6966, 0.9798], ["O", 0.6963, 0.7118, 0.6184], ["O", 0.2322, 0.2027, 0.5739], ["Si", 0.8289, 0.5275, 0.7202], ["O", 0.2415, 0.2984, 0.7692], ["O", 0.7061, 0.036, 0.8613], ["Ta", 0.3695, 0.9783, 0.8428], ["O", 0.1338, 0.3842, 0.8503], ["O", 0.3323, 0.4393, 0.4504], ["O", 0.8728, 0.2599, 0.9061], ["O", 0.3523, 0.1612, 0.485], ["O", 0.047, 0.0106, 0.7531], ["O", 0.4191, 0.2032, 0.7305], ["O", 0.3077, 0.5474, 0.8555], ["O", 0.8972, 0.8381, 0.9763], ["O", 0.3273, 0.0606, 0.7921], ["Ta", 0.2223, 0.5263, 0.4846], ["Si", 0.9215, 0.1338, 0.9258], ["O", 0.8652, 0.5432, 0.609], ["O", 0.0758, 0.1475, 0.4531], ["Ta", 0.2889, 0.2951, 0.7087], ["Si", 0.1316, 0.9847, 0.9007], ["Ta", 0.6086, 0.3699, 0.5367], ["O", 0.9498, 0.3615, 0.5406], ["O", 0.7302, 0.5047, 0.7557], ["Si", 0.4931, 0.7996, 0.7058], ["O", 0.7956, 0.615, 0.6831], ["O", 0.7995, 0.0589, 0.9362], ["Si", 0.4994, 0.995, 0.5789], ["Si", 0.836, 0.3791, 0.9298], ["O", 0.2479, 0.9874, 0.5259], ["O", 0.6921, 0.6367, 0.9014], ["O", 0.8511, 0.1583, 0.4794], ["Ta", 0.0123, 0.9044, 0.6276], ["O", 0.5128, 0.2554, 0.5697], ["O", 0.6245, 0.0552, 0.5943], ["O", 0.6928, 0.402, 0.9346], ["O", 0.0534, 0.7278, 0.789], ["Ta", 0.6209, 0.0347, 0.9148], ["O", 0.3933, 0.6985, 0.7101], ["O", 0.0104, 0.0614, 0.8963], ["O", 0.3338, 0.8235, 0.8306], ["O", 0.8788, 0.7101, 0.8663], ["O", 0.3445, 0.6136, 0.7802], ["O", 0.6964, 0.7435, 0.4938], ["Ta", 0.1424, 0.0619, 0.5657], ["Si", 0.9898, 0.0454, 0.7962], ["O", 0.0714, 0.1507, 0.815], ["Ta", 0.3746, 0.2459, 0.6002], ["O", 0.2302, 0.031, 0.8678], ["Si", 0.3644, 0.0291, 0.5008], ["Ta", 0.9837, 0.3056, 0.6927], ["O", 0.9517, 0.5729, 0.7406], ["Si", 0.6562, 0.7898, 0.7723], ["O", 0.7078, 0.3812, 0.5843], ["O", 0.2437, 0.4942, 0.9315], ["Ta", 0.0169, 0.7732, 0.8445], ["O", 0.4707, 0.9985, 0.8892], ["Si", 0.5569, 0.7512, 0.6168], ["O", 0.5882, 0.084, 0.9689], ["O", 0.8624, 0.9399, 0.4521], ["O", 0.3648, 0.4163, 0.5964], ["O", 0.8472, 0.3981, 0.701], ["O", 0.8761, 0.3792, 0.9774], ["O", 0.3959, 0.3556, 0.8862], ["Si", 0.8211, 0.6568, 0.6359], ["O", 0.6543, 0.0608, 0.4545], ["Ta", 0.0017, 0.2591, 0.4927]]}, "definitions": "The barrier for holes is the channel's valence edge less the insulator's, and that for electrons is the insulator's conduction edge less the channel's. By our own rule, the glass's valence edge passes over one filled level for every 20 anions, which in oxides usually puts it 0.2 to 0.7 eV under the highest, and with nitrogen can put it further. Its conduction edge passes over up to as many empty levels that are spread over fewer than ten atoms.", "run_times": ["r²SCAN and HSE06 on the channel's crystal in our DFT code (8 atoms): 85 s on 16 vCPUs (Intel Xeon).", "melt, quench and vibrations of the glass with PET-MAD, 6 runs (104 atoms): 1,718 to 2,191 s each on 4 vCPUs (AMD EPYC).", "r²SCAN relaxation of the glass in our DFT code, 6 runs (104 atoms): 182 to 539 s each on 16 vCPUs (AMD EPYC, Intel Xeon).", "levels of the glass in our DFT code, once with HSE06 and twice with dielectric-dependent PBE0, 6 runs (104 atoms): 229 to 577 s each on 16 vCPUs (AMD EPYC, Intel Xeon).", "melt and quench of the insulator on the channel with PET-MAD, 10 runs (230 atoms): 535 to 1,407 s each on 16 vCPUs (AMD EPYC, Intel Xeon).", "r²SCAN relaxation of the stack in our DFT code, 10 runs (230 atoms): 149 to 795 s each on 16 vCPUs (AMD EPYC, Intel Xeon)."]}